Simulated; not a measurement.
{"formula": "NdNiC2", "space_group": "Amm2", "property": "optical response and colour of a metal", "method": {"name": "r²SCAN", "program": "our DFT code", "known_error": "In our tests on 21 metals, its reflectance near 633 nm missed the measured one by 4 percentage points in the median, but by 19 to 28 in copper, TiN and AuAl₂, and in an earlier test by 38 in VN."}, "notes": ["The spectrum is that of independent particles, without local fields or spin–orbit coupling. The free electrons' damping isn't calculated, but taken as 0.1 eV. The transitions between bands are smeared by 0.1 eV, and their lifetimes, which would smooth peaks and dips, are left out.", "A reflectance is a flat surface's at normal incidence, and the colour is that of its mirror reflection in daylight. They and ε are means over polarisations. The film is free-standing and has that mean ε, and the sunlight is AM1.5G. The sphere is far smaller than the wavelength, and a value for a range is a mean over photon energy.", "The 4f electrons of Nd are held in the core, so every transition from or to them is missing.", "The lowest plasmon is taken as the first energy at which ε₁ rises through zero with an ε₂ under 2, or under 5 if that zero is sharp. The strongest peak of energy loss can lie far higher. Over 8 eV ε₁ often grazes zero, so the plasmon can be many eV wide, and another zero could have counted. Its energy hasn't been tested against measurement.", "The remaining notes are on the crystal's structure and ground state.", "Nd is calculated as trivalent, with its 4f electrons held in the core, so their moment and levels are left out. Its PAW file is pslibrary's, regenerated with an added f projector that was set by agreement with VASP."], "values": {"unscreened_plasma_energy_of_free_electrons_eV": 3.16, "least_unscreened_plasma_energy_over_polarisations_eV": 2.33, "polarisation_of_plasmon_and_onset": "along a", "lowest_plasmon_eV": 15.3, "interband_onset_eV": 0.42, "reflectance_percent": {"450 nm": 36, "550 nm": 36, "633 nm": 40, "650 nm": 41}, "permittivity_at_633_nm": {"ε1": 4.5, "ε2": 13}, "interband_ε2": {"0.5 eV": 2.2, "0.75 eV": 3.1, "1 eV": 5.1, "1.25 eV": 7.9, "1.5 eV": 15, "2 eV": 12, "3 eV": 10, "5 eV": 5.7}, "colour_CIELAB": {"L*": 67, "a*": 2, "b*": 1, "C*": 3}, "sunlight_absorbed_by_an_opaque_piece_percent": 59, "daylight_through_a_10_nm_film_percent": 38, "width_of_hyperbolic_range_eV": 0.4, "absorption_of_a_small_sphere_in_water_um2_per_um3": {"400 to 700 nm": 15, "700 to 1350 nm": 6.6}, "mean_interband_ε2_from_800_to_2500_nm": 6.4}, "structure": {"cell": {"a": 3.856, "b": 4.51, "c": 6.084}, "sites": [["Nd", "2a", 0, 0, 0], ["Ni", "2b", 0.5, 0, 0.3886], ["C", "4e", 0.5, 0.1506, 0.6981]], "relaxed_in": "r²SCAN", "starting_structure": "a calculated one from the Materials Project"}, "ground_state": {"method": "r²SCAN", "program": "our DFT code", "energy_above_hull_meV_per_atom": 0, "magnetic_order_without_4f_moments": "none"}, "notes_on_the_results": {"notes": ["The free electrons' plasma energy is 3.16 eV (4.2 along a, 2.7 along b and 2.3 along c). The plasmon is given for light polarised along a, where the crystal conducts best. That polarisation's ε₁ first rises through zero at 1.14 eV, but with an ε₂ of 4.1 that is too damped to count as a plasmon. With such a loss a zero counts only if its width is under a fifth of its energy, and this one's width is 0.29 eV, which depends on the assumed damping. The lowest zero that is sharp, or has little loss, is the plasmon at 15.30 eV.", "Up to 8 eV, the mean ε₂ of the transitions between bands has a local peak of 18 at 1.7 eV. For light polarised along a, the ε₂ of the transitions between bands first reaches 1 at 0.42 eV. A clear window, in which it stays under 1 just above the plasmon, is looked for only where the plasmon lies under 5 eV.", "At 633 nm, by axis, ε is 2.8 + 6.7i along a, 7.1 + 14i along b and 3.6 + 17i along c. Depending on the polarisation, it reflects 30% along a, 43% along b and 48% along c, a contrast of 18 points.", "Between 0.5 and 5 eV, a small sphere of it in water absorbs with its most prominent peak at 1.03 eV, where its cross-section for each volume is 10 μm² per μm³ and ε is −3.4 + 4.0i for the polarisation that absorbs most. By 5 eV that cross-section has risen further, to 45. The sphere's plasmon needs ε₁ near −3.5 and a small ε₂.", "From 0.60 eV to 1.00 eV the crystal is hyperbolic: ε₁ is negative for one polarisation and positive for another, and in both larger in size than ε₂. The loss matters least at 0.83 eV, where ε is −12 + 4.9i along a, 12 + 5.4i along b and 13 + 5.4i along c. Its lower end is set by the positive ε₁, and just beyond it ε is 6.1 + 6.6i along c. Its upper end is set by the negative ε₁, and just beyond it ε is −4.1 + 4.1i along a."]}, "run_times": {"this_property": ["Our DFT code, r²SCAN single point with independent-particle optics (4 atoms, 1,152 k-points, 28 empty bands): 2.6 min on 4 vCPUs (AMD EPYC)."]}}